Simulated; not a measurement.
{"formula": "Zn2V3O8", "space_group": "R-3m", "property": "band gap and magnetic moments under pressure", "method": {"name": "r²SCAN+U (U = 1 eV on V), from cells of slightly less and more volume with the shape and atoms relaxed, at 0 K", "program": "dft", "known_error": "In our tests of r²SCAN on nine mostly stiff crystals without moments, the gap's dE/d ln V was on average 1.0 eV from the measured one and its dE/dP 7 meV per GPa, though a soft crystal's error per GPa can be many times that, and those tests say nothing of a magnet's slopes."}, "notes": ["The remaining notes are on the crystal's structure and ground state.", "r²SCAN+U can choose the wrong magnetic order, or give one to a crystal that really has none.", "A U can give moments to a compound with one d electron that really has none, as it does the metal SrVO₃, and VO₂, whose ions really pair."], "caution": "Some of these results are doubtful; see the notes after them.", "values": {"gap_slope_with_pressure_meV_per_GPa": -3.8, "gap_slope_with_log_volume_eV": 0.6, "least_direct_gap_slope_with_log_volume_eV": 0.97, "log_moment_slope_with_log_volume": 0.37, "hydrostatic_bulk_modulus_GPa": 158}, "structure": {"cell": {"a": 5.85, "c": 14.28}, "sites": [["Zn", "6c", 0, 0, 0.3809], ["V", "9d", 0.5, 0, 0.5], ["O", "6c", 0, 0, 0.2434], ["O", "18h", 0.1561, 0.8439, 0.0989]], "relaxed_in": "r²SCAN+U (U = 1 eV on V)", "starting_structure": "a calculated one from the Alexandria database"}, "ground_state": {"method": "r²SCAN+U", "program": "dft", "energy_above_hull_meV_per_atom": 68, "band_gap_eV": 1.13, "magnetic_order": "antiferromagnetic"}, "notes_on_the_results": {"notes": ["With 2% less and more volume (steps of 0.02 in ln V), and the shape and atoms relaxed, in the same magnetic order, the pressure changes by +3.30 and −3.02 GPa, which is a bulk modulus of 158 GPa. Each 1% of volume changes a by 0.24% and c by 0.52%.", "The r²SCAN+U gap changes by −13 meV when squeezed and by +11 meV when stretched, so dE/d ln V is 0.60 eV and dE/dP is −3.8 meV per GPa.", "The least direct gap changes by −20 meV when squeezed and by +19 meV when stretched, so its dE/d ln V is 0.97 eV and its dE/dP is −6.1 meV per GPa.", "The integral of the spin density's size, which is 0.28 μB per atom, changes by −0.74% when squeezed and by +0.76% when stretched, so d ln m/d ln V is 0.37.", "A slope of under 1 eV in the volume is within the method's error, so even its sign is unsure.", "The remaining notes are on the crystal's structure and ground state.", "Another structure of this formula, one from the Materials Project in space group P31c, lies 40 meV per atom below the crystal."]}, "run_times": {"this_property": ["r²SCAN+U relaxation in a fixed cell, 5 runs (26 atoms, 196 k-points, spin-polarised): from 19 s (3 steps) to 35 s (5 steps) on 16 vCPUs (AMD EPYC), summing to 2.3 min.", "r²SCAN+U single point with band energies, 3 runs (26 atoms, 196 k-points, bands at 23 k-points, spin-polarised): 16 to 19 s each on 16 vCPUs (AMD EPYC), summing to 52 s.", "Together these used 51 vCPU-minutes."]}}